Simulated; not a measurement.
{"formula": "Sr3Ni2O5", "space_group": "Immm", "property": "lattice thermal conductivity", "of": {"temperature_K": 300}, "method": {"name": "the phonons' Boltzmann equation with three-phonon, four-phonon and isotope scattering, and wave-like tunnelling between branches, on forces from r²SCAN+U", "program": "The DFT code, phono3py 4.13 and FourPhonon 1.3, with our own scripts for the force constants", "known_error": "In our test of r²SCAN near 300 K on 44 crystals that are bonded in three dimensions, it lay typically 13% above single crystals' measured values and 50% above polycrystals', and one in ten was off by a factor of 2."}, "notes": ["The crystal is taken as perfectly ordered, and any mixing of its elements on one kind of site, as in a solid solution, would usually lower the conductivity, and greatly if their masses differ widely.", "The conductivity is a mean over directions, for the perfect lattice as it is at 0 K, whether or not that survives to this temperature.", "The force constants were fitted to the forces in 128 randomly displaced supercells, with Born charges found by perturbation theory with r²SCAN+U.", "The strongest bonds set the cubic forces' share, which says little of a loosely held atom.", "The carriers' medians are weighted by the heat that each mode carries, and that of the free path needn't be the product of the other two. These medians follow whichever modes still carry the heat, so more scattering can raise them.", "Branches are counted from the lowest at each wavevector.", "The phonons' mesh has 1,014 wavevectors, and a listed mode's share of the heat is that of all its equivalent wavevectors together. The modes nearest Γ also stand for the longer waves that the mesh misses, so their shares, and those of the lowest frequencies, depend on the mesh.", "Tunnelling between branches is in the conductivity, and is left out of the shares of the heat and of the medians.", "The grains' walls are taken to scatter every phonon. The values by axis within one grain have the bulk crystal's tunnelling.", "An element's sites are numbered in the order in which the structure lists them.", "Wavevectors q are in the reciprocal axes of the conventional cell.", "The remaining notes are on the crystal's structure and ground state.", "In a compound of low-spin Fe, Co or Ni without moments, the gap in r²SCAN+U can be too wide as well as too narrow."], "values": {"conductivity_W_per_m_K": 7.0, "conductivity_by_axis_W_per_m_K": {"a": 5.6, "b": 9.6, "c": 6.0}, "isotopically_pure_conductivity_W_per_m_K": 7.1, "conductivity_in_100_nm_grains_W_per_m_K": 4.8, "conductivity_by_axis_within_one_100_nm_grain_W_per_m_K": {"a": 4.4, "b": 6.8, "c": 3.1}, "frequency_below_which_heat_is_carried_in_100_nm_grains_cm-1": {"50%": 112, "90%": 280}, "percent_of_heat_by_the_lowest_three_branches_in_100_nm_grains": 48, "lattice_thermal_diffusivity_mm2_per_s": 2.8, "isochoric_heat_capacity_MJ_per_m3_K": 2.56, "heat_carriers": {"median_free_path_nm": 23, "median_speed_km_per_s": 3.4, "median_lifetime_ps": 6.5, "percent_of_heat_capacity_that_carries_half_the_heat": 1.0}, "frequency_below_which_heat_is_carried_cm-1": {"50%": 79, "90%": 227}, "percent_of_heat_by_frequency_cm-1": {"0 to 50": 32, "50 to 100": 28, "100 to 150": 18, "150 to 200": 8, "200 to 250": 5, "250 to 300": 2, "300 to 350": 1, "over 350": 5}, "percent_of_heat_by_branch": {"1": 15, "2": 31, "3": 18, "4": 5, "5": 4, "6": 4, "7 to 30": 24}, "modes_that_carry_the_most_heat": [{"branch": 2, "at": "q = (0, 0, 1/3)", "equivalent_wavevectors": 2, "frequency_cm-1": 22, "speed_km_per_s": 3.9, "lifetime_ps": 420, "percent_of_heat": 8.2}, {"branch": 2, "at": "q = (0, 1/13, 0)", "equivalent_wavevectors": 2, "frequency_cm-1": 27, "speed_km_per_s": 4.0, "lifetime_ps": 240, "percent_of_heat": 6.6}, {"branch": 3, "at": "q = (0, 1/13, 1/3)", "equivalent_wavevectors": 4, "frequency_cm-1": 59, "speed_km_per_s": 6.6, "lifetime_ps": 23, "percent_of_heat": 2.8}, {"branch": 3, "at": "q = (1/13, 0, 0)", "equivalent_wavevectors": 2, "frequency_cm-1": 41, "speed_km_per_s": 5.5, "lifetime_ps": 34, "percent_of_heat": 2.0}, {"branch": 3, "at": "q = (1/13, 1/13, 1/3)", "equivalent_wavevectors": 8, "frequency_cm-1": 69, "speed_km_per_s": 6.0, "lifetime_ps": 11, "percent_of_heat": 2.0}, {"branch": 1, "at": "q = (1/13, 1/13, 1/3)", "equivalent_wavevectors": 8, "frequency_cm-1": 41, "speed_km_per_s": 3.5, "lifetime_ps": 26, "percent_of_heat": 1.7}, {"branch": 3, "at": "q = (0, 0, 1/3)", "equivalent_wavevectors": 2, "frequency_cm-1": 38, "speed_km_per_s": 6.8, "lifetime_ps": 27, "percent_of_heat": 1.6}, {"branch": 3, "at": "q = (0, 1/13, 0)", "equivalent_wavevectors": 2, "frequency_cm-1": 48, "speed_km_per_s": 7.0, "lifetime_ps": 17, "percent_of_heat": 1.5}], "heat_capacity_weighted_anharmonic_linewidth_percent_of_frequency": 2.4, "cubic_forces_at_classical_thermal_displacements_percent_of_harmonic": 17, "four_phonon_percent_of_heat_carrying_phonons_scattering": 8, "tunnelling_percent_of_conductivity": 5}, "structure": {"cell": {"a": 3.545, "b": 3.801, "c": 20.118}, "sites": [["Sr", "2a", 0, 0, 0], ["Sr", "4i", 0, 0, 0.1849], ["Ni", "4i", 0, 0, 0.4043], ["O", "2c", 0.5, 0.5, 0], ["O", "4i", 0, 0, 0.3104], ["O", "4j", 0.5, 0, 0.0951]], "relaxed_in": "r²SCAN+U (U = 2.4 eV on Ni)", "starting_structure": "a calculated one from the Open Quantum Materials Database"}, "ground_state": {"method": "r²SCAN+U", "program": "dft", "energy_above_hull_meV_per_atom": 96, "magnetic_order": "none"}, "notes_on_the_results": {"notes": ["The conductivity would be 11% higher without four-phonon scattering, and 2% lower in the relaxation-time approximation.", "Our own correction for the longest sound waves, which phono3py's mesh samples poorly, gives 12% of the conductivity.", "Tunnelling isn't calculated again for the mean values without four-phonon scattering, with one isotope of each element and in grains, but is held at 0.32 W/(m K).", "By the fitted force constants, the lowest optical mode at Γ is 87 cm⁻¹, moving the atoms mostly along a, with 72% of its kinetic energy on Sr (43% on Sr1 and 29% on Sr2) and 27% on O (22% on O1); and the lowest mode of the waves that double the cell, at the zone-boundary point q = (0, 0, 1), is 45 cm⁻¹, moving the atoms mostly along a, with 54% of its kinetic energy on Sr (38% on Sr1 and 17% on Sr2), 27% on Ni and 19% on O.", "A separate calculation of its harmonic spectrum, by frozen waves, found no imaginary mode at its own wavevectors."]}, "run_times": {"this_property": ["Drawing of randomly displaced supercells: 1 s on 4 vCPUs (AMD EPYC).", "r²SCAN+U single point, 60 runs: from 10 s (30 atoms, 16 k-points) to 45 s (40 atoms, 12 k-points) on 4 vCPUs, summing to 25 min.", "r²SCAN+U single point, 71 runs: from 7 s (40 atoms, 16 k-points) to 37 s (50 atoms, 36 k-points) on 16 vCPUs, summing to 17 min.", "r²SCAN+U single point (40 atoms, 16 k-points): 3 s on one H100 GPU.", "r²SCAN+U DFPT permittivity and Born charges with their ground state (10 atoms, 160 k-points, 4,608-point k-mesh for the field's response in a reduced basis, 6,552-point k-mesh for the sum of the electric susceptibility): 18 min on 32 vCPUs (AMD EPYC).", "phono3py and FourPhonon, phonon Boltzmann transport with three-phonon scattering and randomly sampled four-phonon processes, after a fit of force constants to given forces (10 atoms, 1,014 three-phonon q-points): 4.9 min on 16 vCPUs (Intel Xeon).", "Together these used 17 vCPU-hours and 3 s of an H100."]}}